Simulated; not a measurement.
{"formula": "Na2AcIO6", "space_group": "P2_1/c", "property": "band gap", "method": {"name": "HSE06, without phonons or spin–orbit coupling, but for the values that name the coupling", "program": "dft", "known_error": "In our tests on crystals other than halides to which it gave 4 to 6 eV, HSE06 missed 14 measured band gaps by 0.4 eV on average, nearly always too narrow, and 28 edges of absorption by as much, either way."}, "notes": ["The change that spin–orbit coupling makes to the gap is from HSE06 made self-consistent with it.", "Coordinates of k are in the reciprocal axes of the conventional cell."], "values": {"band_gap_eV": 4.5, "gap_type": "indirect", "valence_top_at": "zone-boundary point k = (0.5, 0, 0)", "conduction_bottom_at": "Γ", "least_direct_gap_eV": 4.83, "least_direct_gap_at": "Γ", "band_gap_with_spin_orbit_eV": 4.43, "least_direct_gap_with_spin_orbit_eV": 4.84}, "structure": {"cell": {"a": 5.697, "b": 5.995, "c": 9.955, "beta": 124.37}, "sites": [["Na", "4e", 0.2239, 0.0361, 0.7305], ["Ac", "2a", 0, 0, 0], ["I", "2d", 0.5, 0, 0.5], ["O", "4e", 0.1904, 0.1644, 0.4653], ["O", "4e", 0.2616, 0.7456, 0.414], ["O", "4e", 0.4015, 0.0807, 0.2907]], "relaxed_in": "r²SCAN", "starting_structure": "a calculated one from the Alexandria database"}, "ground_state": {"method": "r²SCAN", "program": "dft", "energy_above_hull_meV_per_atom": 0, "band_gap_eV": 3.38, "band_gap_with_spin_orbit_eV": 3.34, "magnetic_order": "none"}, "run_times": {"this_property": ["HSE06 single point with band energies (20 atoms, 24 k-points, bands at 7 k-points): 30 s on 32 vCPUs (Intel Xeon).", "HSE06 single point with band energies (20 atoms, 18 k-points, bands at 2 k-points): 26 s on 16 vCPUs (Intel Xeon).", "HSE06+SOC single point with band energies (20 atoms, 18 k-points, bands at 2 k-points): 9.4 min on 32 vCPUs (Intel Xeon).", "Together these used 5.4 vCPU-hours."]}}